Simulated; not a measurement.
{"formula": "Au2HfIn", "space_group": "Fm-3m", "property": "surface energy and work function", "of": {"face": "(1 0 0)", "termination": "half a plane of Au, with HfIn at 1.68 Å beneath it as cut"}, "method": {"name": "r²SCAN on a slab", "program": "dft", "known_error": "In our r²SCAN tests, work functions were 0.2 eV too low on average and up to 0.7 (37 faces of 16 crystals), and five elements' mean surface energies within 21% of measurement; compounds' are untested."}, "notes": ["The surface stress is rough: in our test on one face of a metal, it went from 0.8 to 1.9 N/m with the mesh and the thickness.", "The cut leaves half of one plane on each side, and a face that ends in a whole plane can have very different values.", "The cut breaks 17.6 Au–Au (3.37 Å), 17.6 Au–Hf (2.92 Å), 17.6 Au–In (2.92 Å) and 8.8 Hf–In (3.37 Å) bonds per nm², for the two new faces together.", "The slab is bare and stoichiometric. A learned potential (PET-OMat) chose its cut and starting positions, from which r²SCAN relaxed it. A reconstruction may have been missed, and no other thickness was tried.", "The values leave out spin–orbit coupling."], "caution": "Some of these results are doubtful; see the notes after them.", "values": {"surface_energy_J_per_m2": 1.24, "work_function_eV": 4.53, "tensile_surface_stress_averaged_over_directions_N_per_m": 1.6, "outer_atoms_move_out_from_slab_middle_A": {"Au": {"least": -0.64, "greatest": -0.41}}}, "structure": {"cell": {"a": 6.736}, "sites": [["Au", "8c", 0.25, 0.25, 0.25], ["Hf", "4a", 0, 0, 0], ["In", "4b", 0.5, 0.5, 0.5]], "relaxed_in": "r²SCAN", "starting_structure": "a calculated one from the Materials Project", "slab": {"atoms": 40, "thickness_A": 16.8, "surface_cell": {"a": 4.76, "b": 9.53, "gamma": 90.0}}}, "ground_state": {"method": "r²SCAN", "program": "dft", "energy_above_hull_meV_per_atom": 66, "magnetic_order": "none"}, "notes_on_the_results": {"notes": ["Relaxing moves In atoms by up to 1.9 Å, so the values are of a face that has rearranged, and may no longer end as it was cut."]}, "run_times": {"this_property": ["The learned potential PET-OMat, first guess at the structure, which DFT may not use (4 atoms): 9 s on 4 vCPUs (AMD EPYC).", "The learned potential PET-OMat, screening and relaxations of candidate slabs, 3 runs (at most 112 atoms): from 28 s (1 face) to 57 s (8 faces) on 16 vCPUs, summing to 2.0 min.", "r²SCAN relaxation in a fixed cell, 4 runs (cell with vacuum): from 25 s (16 atoms, 64 k-points, 4 steps) to 1.9 min (40 atoms, 32 k-points, 5 steps) on 16 vCPUs (AMD EPYC), summing to 4.4 min.", "r²SCAN single point, 6 runs: from 21 s (16 atoms, 144 k-points, cell with vacuum) to 76 s (28 atoms, 108 k-points, cell with vacuum) on 16 vCPUs (AMD EPYC), summing to 4.9 min.", "r²SCAN single point, 2 runs (4 atoms): 34 s (2,448 k-points) and 74 s (3,024 k-points) on 4 vCPUs (AMD EPYC).", "Together these used 3.1 vCPU-hours.", "These runs were for 4 cuts of its faces together."]}}